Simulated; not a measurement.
{"formula": "ZrTiSi2", "space_group": "P2_1/m", "property": "optical response and colour of a metal", "method": {"name": "r²SCAN", "program": "dft", "known_error": "In our tests on 21 metals, its reflectance near 633 nm missed the measured one by 4 percentage points in the median, but by 19 to 28 in copper, TiN and AuAl₂, and in an earlier test by 38 in VN."}, "notes": ["The spectrum is that of independent particles, without local fields or spin–orbit coupling. The free electrons' damping isn't calculated, but taken as 0.1 eV. The transitions between bands are smeared by 0.1 eV, and their lifetimes, which would smooth peaks and dips, are left out.", "A reflectance is a flat surface's at normal incidence, and the colour is that of its mirror reflection in daylight. They and ε are means over polarisations. The film is free-standing and has that mean ε, and the sunlight is AM1.5G. The sphere is far smaller than the wavelength, and a value for a range is a mean over photon energy.", "The lowest plasmon is taken as the first energy at which ε₁ rises through zero with an ε₂ under 2, or under 5 if that zero is sharp. The strongest peak of energy loss can lie far higher. Over 8 eV ε₁ often grazes zero, so the plasmon can be many eV wide, and another zero could have counted. Its energy hasn't been tested against measurement."], "values": {"unscreened_plasma_energy_of_free_electrons_eV": 2.63, "polarisation_of_plasmon_and_onset": "none, as they are those of the mean ε", "lowest_plasmon_eV": 18.25, "interband_onset_eV": null, "reflectance_percent": {"450 nm": 45, "550 nm": 47, "633 nm": 50, "650 nm": 51}, "permittivity_at_633_nm": {"ε1": 2.0, "ε2": 18}, "interband_ε2": {"0.5 eV": 67, "0.75 eV": 47, "1 eV": 40, "1.25 eV": 30, "1.5 eV": 25, "2 eV": 18, "3 eV": 14, "5 eV": 13}, "colour_CIELAB": {"L*": 75, "a*": 2, "b*": 3, "C*": 3}, "sunlight_absorbed_by_an_opaque_piece_percent": 46, "daylight_through_a_10_nm_film_percent": 27, "width_of_hyperbolic_range_eV": 0.0, "absorption_of_a_small_sphere_in_water_um2_per_um3": {"400 to 700 nm": 14, "700 to 1350 nm": 5.2}, "mean_interband_ε2_from_800_to_2500_nm": 40}, "structure": {"cell": {"a": 5.17, "b": 3.711, "c": 6.795, "beta": 91.18}, "sites": [["Zr", "2e", 0.1289, 0.25, 0.178], ["Ti", "2e", 0.3746, 0.25, 0.6755], ["Si", "2e", 0.6357, 0.25, 0.0498], ["Si", "2e", 0.8514, 0.25, 0.5354]], "relaxed_in": "r²SCAN", "starting_structure": "a calculated one from the Open Quantum Materials Database"}, "ground_state": {"method": "r²SCAN", "program": "dft", "energy_above_hull_meV_per_atom": 38, "magnetic_order": "none"}, "notes_on_the_results": {"notes": ["The mean ε₁ first rises through zero at 0.35 eV, but with an ε₂ of 92 that is too damped to count as a plasmon. The lowest zero that is sharp, or has little loss, is the plasmon at 18.25 eV.", "The mean ε₂ of the transitions between bands is already over 1 at 0.3 eV, the lowest energy that is looked at, so no onset is given. A clear window, in which it stays under 1 just above the plasmon, is looked for only where the plasmon lies under 5 eV.", "The absorption of a small sphere of it in water has no strong, clear peak between 0.5 and 5 eV, but rises to 36 μm² per μm³ by 5 eV. The sphere's plasmon needs ε₁ near −3.5 and a small ε₂.", "From 5.12 eV to 6.13 eV, ε₁ is negative for one polarisation and positive for another, and that is the widest of several such stretches. But to count as hyperbolic it has to be larger in size than ε₂ in both, and no such range is 0.05 eV wide. Within that stretch it comes nearest at 5.48 eV, where ε is −1.0 + 13i at 34° from c and 1.0 + 13i at 32° from a.", "The remaining notes are on the crystal's structure and ground state.", "Another structure of this formula, one from OQMD in space group Pmn2_1, lies 17 meV per atom below the crystal."]}, "run_times": {"this_property": ["r²SCAN single point with independent-particle optics (8 atoms, 420 k-points, 210-point k-mesh for the optics, 94 bands, k·p interpolation between the k-points): 96 s on 4 vCPUs (Intel Xeon)."]}}